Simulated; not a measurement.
{"material": "amorphous Ga₀.₆In₀.₄O₁.₅ on GaN", "family": "amorphous insulators on GaN and silicon carbide", "design": {"channel": "GaN", "host": "Ga", "guest": "In", "share": 0.4, "nitrogen": 0}, "what": "one periodic stack of amorphous Ga₀.₆In₀.₄O₁.₅ and GaN(0001), with two interfaces", "formula": "Ga150In20H18N120O84", "method": "Quenched from the melt with the learned potential PET-MAD, and partly relaxed in r²SCAN with the channel's inner planes held. The barriers use this stack's line-up, HSE06 edges for the channel, and dielectric-dependent PBE0 edges for the vibrating glass. The channel is two mirrored halves, whose backs are capped with hydrogen and face each other across a gap.", "check_against_measurements": {"summary": "Barriers for holes were compared with 18 photoemission values from three groups, mostly of simple oxides on GaN. A change of insulator within one group's values was 0.63 eV off, against 1.03 eV for predicting no change, but among the metal oxides alone it was hardly better than predicting no change. Barriers for electrons failed the same check (1.6 eV off, no better than no change), and oxynitrides, the interface's own dipole and the other properties are unchecked.", "properties": {"barrier for holes": {"bar": "missed, with an error in a change of 0.63 eV, where 0.5 was allowed and predicting no change gives 1.03", "least_change_taken_as_resolved": "0.65 eV"}}, "failed": {"barrier for electrons": "an error in a change of 1.63 eV, against a bar of 0.50 and 1.60 for predicting no change"}}, "known_limit": "Against 12 measured cases on GaN and SiC, ten of this method's conduction edges were within about 0.8 eV, as often high as low. MgO's was about 3 eV too low, and that of an oxide of Al and Ti 1.5 eV too high. So a change in the barrier for electrons between insulators was no better than predicting none.", "caveats": ["By our own rule, a cell is partly crystallised if its cations' strongest Bragg peak is over half a perfect crystal's. Glassy ones have 0.15 to 0.4 of it, and some lie between.", "The hybrid's gaps of these glasses can miss those of real films by about 2 eV either way. Silica's is 9.9 eV against a measured 8.9 (Afanas'ev and Stesmans, 2000), and MgO's barriers on GaN are 2.3 eV for holes and 0.1 for electrons, against a measured 1.2 and 2.8 (Supardan and colleagues, 2019)."], "against_photoemission": "This very pair wasn't compared. In the check's Ga₂O₃ on GaN, the insulator's conduction edge over the channel's valence edge is 0.38 eV below one group's measured value, and the barrier for holes is within 0.1 eV of one group's measured value. This design may miss by another amount.", "quench_ps": 13.8, "partly_crystallised": false, "strongest_bragg_peak_of_the_cations": 0.29, "barriers_ev": {"electrons": -0.411, "holes": 0.884}, "r2scan_gap_at_one_k_point_ev": 2.143, "largest_force_left_ev_angstrom": 0.086, "structure_from_learned_potential": {"lattice_angstrom": [[9.567, 5.524, 0.0], [-9.567, 5.524, 0.0], [0.0, 0.0, 46.797]], "sites_fractional": [["Ga", 0.0014, 0.4963, 0.6], ["Ga", 0.1679, 0.8329, 0.5971], ["Ga", 0.0022, 0.9978, 0.5987], ["Ga", 0.1679, 0.333, 0.5986], ["Ga", 0.3368, 0.6665, 0.5982], ["Ga", 0.3378, 0.1687, 0.5986], ["Ga", 0.5031, 0.5016, 0.6008], ["Ga", 0.673, 0.8352, 0.6021], ["Ga", 0.5047, 0.0015, 0.597], ["Ga", 0.6704, 0.3334, 0.5999], ["Ga", 0.8378, 0.6682, 0.5997], ["Ga", 0.8375, 0.1663, 0.5996], ["N", 0.1676, 0.6639, 0.5855], ["N", 0.336, 0.001, 0.5849], ["N", 0.1681, 0.1659, 0.5856], ["N", 0.3367, 0.4994, 0.5859], ["N", 0.5064, 0.833, 0.5858], ["N", 0.5058, 0.3372, 0.586], ["N", 0.6697, 0.6677, 0.5869], ["N", 0.8358, 0.9992, 0.586], ["N", 0.6719, 0.1687, 0.5856], ["N", 0.836, 0.5006, 0.5863], ["N", 0.0017, 0.8325, 0.5848], ["N", 0.0016, 0.3316, 0.5851], ["Ga", 0.1663, 0.6656, 0.5439], ["Ga", 0.3336, 0.0005, 0.5435], ["Ga", 0.1666, 0.1664, 0.544], ["Ga", 0.3341, 0.4997, 0.5442], ["Ga", 0.5016, 0.833, 0.5442], ["Ga", 0.5012, 0.3344, 0.5444], ["Ga", 0.6669, 0.6671, 0.5449], ["Ga", 0.8331, 0.9995, 0.5444], ["Ga", 0.668, 0.1676, 0.544], ["Ga", 0.8337, 0.5002, 0.5445], ["Ga", 0.9997, 0.833, 0.5436], ["Ga", 1.0, 0.333, 0.5439], ["N", 0.0, 0.5, 0.5304], ["N", 0.1667, 0.8333, 0.5304], ["N", 0.0, 0.0, 0.5304], ["N", 0.1667, 0.3333, 0.5304], ["N", 0.3333, 0.6667, 0.5304], ["N", 0.3333, 0.1667, 0.5304], ["N", 0.5, 0.5, 0.5304], ["N", 0.6667, 0.8333, 0.5304], ["N", 0.5, 0.0, 0.5304], ["N", 0.6667, 0.3333, 0.5304], ["N", 0.8333, 0.6667, 0.5304], ["N", 0.8333, 0.1667, 0.5304], ["Ga", 0.0, 0.5, 0.4886], ["Ga", 0.1667, 0.8333, 0.4886], ["Ga", 0.0, 0.0, 0.4886], ["Ga", 0.1667, 0.3333, 0.4886], ["Ga", 0.3333, 0.6667, 0.4886], ["Ga", 0.3333, 0.1667, 0.4886], ["Ga", 0.5, 0.5, 0.4886], ["Ga", 0.6667, 0.8333, 0.4886], ["Ga", 0.5, 0.0, 0.4886], ["Ga", 0.6667, 0.3333, 0.4886], ["Ga", 0.8333, 0.6667, 0.4886], ["Ga", 0.8333, 0.1667, 0.4886], ["N", 0.1667, 0.6667, 0.4749], ["N", 0.3333, 1.0, 0.4749], ["N", 0.1667, 0.1667, 0.4749], ["N", 0.3333, 0.5, 0.4749], ["N", 0.5, 0.8333, 0.4749], ["N", 0.5, 0.3333, 0.4749], ["N", 0.6667, 0.6667, 0.4749], ["N", 0.8333, 1.0, 0.4749], ["N", 0.6667, 0.1667, 0.4749], ["N", 0.8333, 0.5, 0.4749], ["N", 0.0, 0.8333, 0.4749], ["N", 1.0, 0.3333, 0.4749], ["Ga", 0.1667, 0.6667, 0.4331], ["Ga", 0.3333, 1.0, 0.4331], ["Ga", 0.1667, 0.1667, 0.4331], ["Ga", 0.3333, 0.5, 0.4331], ["Ga", 0.5, 0.8333, 0.4331], ["Ga", 0.5, 0.3333, 0.4331], ["Ga", 0.6667, 0.6667, 0.4331], ["Ga", 0.8333, 1.0, 0.4331], ["Ga", 0.6667, 0.1667, 0.4331], ["Ga", 0.8333, 0.5, 0.4331], ["Ga", 0.0, 0.8333, 0.4331], ["Ga", 1.0, 0.3333, 0.4331], ["N", 0.0, 0.5, 0.4194], ["N", 0.1667, 0.8333, 0.4194], ["N", 0.0, 0.0, 0.4194], ["N", 0.1667, 0.3333, 0.4194], ["N", 0.3333, 0.6667, 0.4194], ["N", 0.3333, 0.1667, 0.4194], ["N", 0.5, 0.5, 0.4194], ["N", 0.6667, 0.8333, 0.4194], ["N", 0.5, 0.0, 0.4194], ["N", 0.6667, 0.3333, 0.4194], ["N", 0.8333, 0.6667, 0.4194], ["N", 0.8333, 0.1667, 0.4194], ["Ga", 0.0, 0.5, 0.3776], ["Ga", 0.1667, 0.8333, 0.3776], ["Ga", 0.0, 0.0, 0.3776], ["Ga", 0.1667, 0.3333, 0.3776], ["Ga", 0.3333, 0.6667, 0.3776], ["Ga", 0.3333, 0.1667, 0.3776], ["Ga", 0.5, 0.5, 0.3776], ["Ga", 0.6667, 0.8333, 0.3776], ["Ga", 0.5, 0.0, 0.3776], ["Ga", 0.6667, 0.3333, 0.3776], ["Ga", 0.8333, 0.6667, 0.3776], ["Ga", 0.8333, 0.1667, 0.3776], ["N", 0.1667, 0.6667, 0.3639], ["N", 0.3333, 1.0, 0.3639], ["N", 0.1667, 0.1667, 0.3639], ["N", 0.3333, 0.5, 0.3639], ["N", 0.5, 0.8333, 0.3639], ["N", 0.5, 0.3333, 0.3639], ["N", 0.6667, 0.6667, 0.3639], ["N", 0.8333, 1.0, 0.3639], ["N", 0.6667, 0.1667, 0.3639], ["N", 0.8333, 0.5, 0.3639], ["N", 0.0, 0.8333, 0.3639], ["N", 1.0, 0.3333, 0.3639], ["H", 0.3333, 1.0, 0.3421], ["H", 0.1667, 0.1667, 0.3421], ["H", 0.3333, 0.5, 0.3421], ["H", 0.5, 0.8333, 0.3421], ["H", 0.6667, 0.6667, 0.3421], ["H", 0.6667, 0.1667, 0.3421], ["H", 0.8333, 0.5, 0.3421], ["H", 0.0, 0.8333, 0.3421], ["H", 1.0, 0.3333, 0.3421], ["Ga", 0.0072, 0.5019, 0.0015], ["Ga", 0.1667, 0.834, 0.9995], ["Ga", 0.0056, 0.0038, 0.9999], ["Ga", 0.1703, 0.3372, 0.0004], ["Ga", 0.3344, 0.6693, 0.0026], ["Ga", 0.3342, 0.17, 0.9976], ["Ga", 0.4998, 0.5031, 0.9978], ["Ga", 0.671, 0.8368, 0.0002], ["Ga", 0.504, 0.0023, 0.9995], ["Ga", 0.6703, 0.3372, 0.0004], ["Ga", 0.8408, 0.6666, 0.9994], ["Ga", 0.8409, 0.1725, 0.0009], ["N", 0.1687, 0.6709, 0.015], ["N", 0.3366, 0.0035, 0.012], ["N", 0.1714, 0.1711, 0.0136], ["N", 0.3373, 0.5028, 0.0141], ["N", 0.504, 0.8369, 0.0142], ["N", 0.5011, 0.3367, 0.0123], ["N", 0.6707, 0.6669, 0.0117], ["N", 0.8379, 0.0029, 0.0137], ["N", 0.6695, 0.1688, 0.0131], ["N", 0.8375, 0.5012, 0.0143], ["N", 0.0017, 0.8346, 0.0139], ["N", 0.0049, 0.3348, 0.015], ["Ga", 0.1665, 0.6674, 0.056], ["Ga", 0.3337, 0.0008, 0.0545], ["Ga", 0.1676, 0.1672, 0.0551], ["Ga", 0.3341, 0.4998, 0.0556], ["Ga", 0.5009, 0.8343, 0.0557], ["Ga", 0.4995, 0.3337, 0.0546], ["Ga", 0.6671, 0.6662, 0.0545], ["Ga", 0.8344, 0.0004, 0.0553], ["Ga", 0.667, 0.1669, 0.0552], ["Ga", 0.8339, 0.5004, 0.0556], ["Ga", 0.0002, 0.8333, 0.0553], ["Ga", 0.0008, 0.3334, 0.056], ["N", 0.0, 0.5, 0.0692], ["N", 0.1667, 0.8333, 0.0692], ["N", 0.0, 0.0, 0.0692], ["N", 0.1667, 0.3333, 0.0692], ["N", 0.3333, 0.6667, 0.0692], ["N", 0.3333, 0.1667, 0.0692], ["N", 0.5, 0.5, 0.0692], ["N", 0.6667, 0.8333, 0.0692], ["N", 0.5, 0.0, 0.0692], ["N", 0.6667, 0.3333, 0.0692], ["N", 0.8333, 0.6667, 0.0692], ["N", 0.8333, 0.1667, 0.0692], ["Ga", 0.0, 0.5, 0.111], ["Ga", 0.1667, 0.8333, 0.111], ["Ga", 0.0, 0.0, 0.111], ["Ga", 0.1667, 0.3333, 0.111], ["Ga", 0.3333, 0.6667, 0.111], ["Ga", 0.3333, 0.1667, 0.111], ["Ga", 0.5, 0.5, 0.111], ["Ga", 0.6667, 0.8333, 0.111], ["Ga", 0.5, 0.0, 0.111], ["Ga", 0.6667, 0.3333, 0.111], ["Ga", 0.8333, 0.6667, 0.111], ["Ga", 0.8333, 0.1667, 0.111], ["N", 0.1667, 0.6667, 0.1247], ["N", 0.3333, 1.0, 0.1247], ["N", 0.1667, 0.1667, 0.1247], ["N", 0.3333, 0.5, 0.1247], ["N", 0.5, 0.8333, 0.1247], ["N", 0.5, 0.3333, 0.1247], ["N", 0.6667, 0.6667, 0.1247], ["N", 0.8333, 1.0, 0.1247], ["N", 0.6667, 0.1667, 0.1247], ["N", 0.8333, 0.5, 0.1247], ["N", 0.0, 0.8333, 0.1247], ["N", 1.0, 0.3333, 0.1247], ["Ga", 0.1667, 0.6667, 0.1665], ["Ga", 0.3333, 1.0, 0.1665], ["Ga", 0.1667, 0.1667, 0.1665], ["Ga", 0.3333, 0.5, 0.1665], ["Ga", 0.5, 0.8333, 0.1665], ["Ga", 0.5, 0.3333, 0.1665], ["Ga", 0.6667, 0.6667, 0.1665], ["Ga", 0.8333, 1.0, 0.1665], ["Ga", 0.6667, 0.1667, 0.1665], ["Ga", 0.8333, 0.5, 0.1665], ["Ga", 0.0, 0.8333, 0.1665], ["Ga", 1.0, 0.3333, 0.1665], ["N", 0.0, 0.5, 0.1802], ["N", 0.1667, 0.8333, 0.1802], ["N", 0.0, 0.0, 0.1802], ["N", 0.1667, 0.3333, 0.1802], ["N", 0.3333, 0.6667, 0.1802], ["N", 0.3333, 0.1667, 0.1802], ["N", 0.5, 0.5, 0.1802], ["N", 0.6667, 0.8333, 0.1802], ["N", 0.5, 0.0, 0.1802], ["N", 0.6667, 0.3333, 0.1802], ["N", 0.8333, 0.6667, 0.1802], ["N", 0.8333, 0.1667, 0.1802], ["Ga", 0.0, 0.5, 0.222], ["Ga", 0.1667, 0.8333, 0.222], ["Ga", 0.0, 0.0, 0.222], ["Ga", 0.1667, 0.3333, 0.222], ["Ga", 0.3333, 0.6667, 0.222], ["Ga", 0.3333, 0.1667, 0.222], ["Ga", 0.5, 0.5, 0.222], ["Ga", 0.6667, 0.8333, 0.222], ["Ga", 0.5, 0.0, 0.222], ["Ga", 0.6667, 0.3333, 0.222], ["Ga", 0.8333, 0.6667, 0.222], ["Ga", 0.8333, 0.1667, 0.222], ["N", 0.1667, 0.6667, 0.2357], ["N", 0.3333, 1.0, 0.2357], ["N", 0.1667, 0.1667, 0.2357], ["N", 0.3333, 0.5, 0.2357], ["N", 0.5, 0.8333, 0.2357], ["N", 0.5, 0.3333, 0.2357], ["N", 0.6667, 0.6667, 0.2357], ["N", 0.8333, 1.0, 0.2357], ["N", 0.6667, 0.1667, 0.2357], ["N", 0.8333, 0.5, 0.2357], ["N", 0.0, 0.8333, 0.2357], ["N", 1.0, 0.3333, 0.2357], ["H", 0.3333, 1.0, 0.2575], ["H", 0.1667, 0.1667, 0.2575], ["H", 0.3333, 0.5, 0.2575], ["H", 0.5, 0.8333, 0.2575], ["H", 0.6667, 0.6667, 0.2575], ["H", 0.6667, 0.1667, 0.2575], ["H", 0.8333, 0.5, 0.2575], ["H", 0.0, 0.8333, 0.2575], ["H", 1.0, 0.3333, 0.2575], ["In", 0.3315, 0.8297, 0.9399], ["O", 0.4905, 0.1491, 0.6858], ["O", 0.0942, 0.793, 0.8352], ["O", 0.6754, 0.8537, 0.9609], ["Ga", 0.2611, 0.3827, 0.8853], ["Ga", 0.3208, 0.5264, 0.9421], ["Ga", 0.7826, 0.8115, 0.7773], ["O", 0.9498, 0.4707, 0.7441], ["O", 0.335, 0.2869, 0.9057], ["Ga", 0.0064, 0.3265, 0.6611], ["O", 0.5098, 0.6753, 0.6944], ["O", 0.172, 0.9811, 0.6846], ["O", 0.6916, 0.6853, 0.8642], ["O", 0.8538, 0.316, 0.6872], ["O", 0.5353, 0.8573, 0.7374], ["In", 0.5196, 0.3222, 0.932], ["O", 0.6263, 0.6603, 0.7596], ["Ga", 0.5194, 0.4647, 0.7735], ["Ga", 0.3373, 0.8409, 0.6492], ["Ga", 0.8541, 0.4867, 0.945], ["O", 0.8, 0.4835, 0.8601], ["O", 0.9507, 0.8248, 0.7637], ["O", 0.1517, 0.4806, 0.6853], ["O", 0.382, 0.5491, 0.8653], ["O", 0.6884, 0.976, 0.8485], ["O", 0.6022, 0.752, 0.8199], ["O", 0.1093, 0.0798, 0.8123], ["O", 0.1076, 0.5358, 0.8468], ["O", 0.8588, 0.6777, 0.6393], ["Ga", 0.003, 0.8365, 0.941], ["O", 0.9685, 0.6726, 0.8979], ["O", 0.5054, 0.5166, 0.6409], ["O", 0.7067, 0.8441, 0.6414], ["O", 0.8466, 0.8313, 0.9188], ["In", 0.4409, 0.2107, 0.8696], ["O", 0.0067, 0.9829, 0.6384], ["O", 0.3677, 0.8482, 0.688], ["O", 0.2312, 0.9417, 0.7859], ["O", 0.424, 0.0503, 0.7418], ["O", 0.6809, 0.3622, 0.9613], ["Ga", 0.8494, 0.9995, 0.6644], ["O", 0.8463, 0.1723, 0.9611], ["O", 0.1777, 0.2778, 0.8535], ["O", 0.5559, 0.1947, 0.9028], ["O", 0.1921, 0.0987, 0.7362], ["In", 0.6591, 0.1478, 0.6639], ["O", 0.98, 0.4596, 0.6384], ["O", 0.3987, 0.4575, 0.7429], ["O", 0.4601, 0.6943, 0.9158], ["O", 0.1899, 0.4618, 0.9108], ["In", 0.3344, 0.5174, 0.664], ["O", 0.1625, 0.8266, 0.96], ["O", 0.3859, 0.267, 0.7812], ["O", 0.9044, 0.2803, 0.8617], ["Ga", 0.1806, 0.1375, 0.9338], ["O", 0.8859, 0.3749, 0.9175], ["O", 0.5767, 0.1705, 0.8436], ["O", 0.5106, 0.3923, 0.8441], ["O", 0.8399, 0.157, 0.6393], ["O", 0.5195, 0.9476, 0.7895], ["Ga", 0.7953, 0.3764, 0.7687], ["O", 0.0051, 0.6787, 0.6852], ["In", 0.1444, 0.8535, 0.8794], ["In", 0.8484, 0.4984, 0.6651], ["O", 0.3179, 0.6646, 0.9637], ["In", 0.9709, 0.4856, 0.8808], ["Ga", 0.338, 0.0022, 0.7056], ["Ga", 0.7832, 0.6085, 0.883], ["O", 0.4812, 0.5166, 0.9574], ["Ga", 0.0239, 0.8288, 0.6606], ["O", 0.6996, 0.0048, 0.6862], ["O", 0.2433, 0.0534, 0.8614], ["O", 0.1645, 0.3387, 0.6382], ["Ga", 0.9901, 0.3591, 0.8279], ["In", 0.1715, 0.1549, 0.661], ["O", 0.1896, 0.8289, 0.7279], ["In", 0.1533, 0.6474, 0.7068], ["In", 0.3302, 0.843, 0.7631], ["O", 0.0034, 0.1648, 0.6809], ["O", 0.6766, 0.4986, 0.6849], ["O", 0.1732, 0.3549, 0.9608], ["In", 0.2245, 0.2913, 0.7247], ["O", 0.29, 0.6363, 0.7392], ["O", 0.9302, 0.9752, 0.8669], ["O", 0.0394, 0.1743, 0.9177], ["Ga", 0.0568, 0.8913, 0.8019], ["Ga", 0.5399, 0.8803, 0.824], ["O", 0.8723, 0.6612, 0.9596], ["O", 0.3395, 0.1906, 0.958], ["In", 0.6406, 0.6901, 0.931], ["Ga", 0.3731, 0.6989, 0.8811], ["Ga", 0.5225, 0.5731, 0.8391], ["O", 0.7338, 0.0265, 0.908], ["O", 0.8548, 0.3694, 0.8052], ["Ga", 0.6887, 0.0176, 0.9459], ["O", 0.1031, 0.352, 0.8004], ["Ga", 0.8937, 0.0058, 0.9045], ["Ga", 0.9009, 0.2961, 0.7243], ["O", 0.1737, 0.831, 0.6368], ["O", 0.1333, 0.9663, 0.9147], ["In", 0.2582, 0.3001, 0.8101], ["O", 0.3443, 0.1936, 0.6369], ["O", 0.0387, 0.0018, 0.9619], ["O", 0.6721, 0.5245, 0.9152], ["O", 0.279, 0.7846, 0.8977], ["Ga", 0.3159, 0.1001, 0.7642], ["O", 0.3418, 0.6817, 0.6378], ["O", 0.6709, 0.3247, 0.6399], ["O", 0.671, 0.43, 0.7816], ["Ga", 0.7709, 0.8558, 0.843], ["Ga", 0.5386, 0.8578, 0.6982], ["In", 0.0306, 0.8902, 0.7237], ["O", 0.8823, 0.855, 0.6866], ["Ga", 0.6615, 0.0122, 0.762], ["Ga", 0.4757, 0.6506, 0.7377], ["O", 0.7457, 0.203, 0.7491], ["Ga", 0.1945, 0.7052, 0.8276], ["O", 0.7995, 0.9786, 0.7687], ["O", 0.4991, 0.9926, 0.6362], ["In", 0.6886, 0.6786, 0.6682], ["In", 0.1336, 0.4869, 0.7672], ["In", 0.6977, 0.1423, 0.8748], ["O", 0.3241, 0.3333, 0.6851], ["In", 0.6785, 0.3709, 0.8258], ["Ga", 0.0084, 0.3224, 0.9387], ["O", 0.0, 0.4777, 0.963], ["O", 0.4277, 0.5001, 0.8037], ["O", 0.0617, 0.3102, 0.7385], ["O", 0.866, 0.8228, 0.8134], ["O", 0.3745, 0.7897, 0.8453], ["O", 0.5162, 0.9939, 0.9587], ["Ga", 0.1017, 0.0872, 0.8514], ["O", 0.2073, 0.6717, 0.7903], ["In", 0.5021, 0.3278, 0.6664]]}, "structure_after_r2scan": {"lattice_angstrom": [[9.567, 5.524, 0.0], [-9.567, 5.524, 0.0], [0.0, 0.0, 46.797]], "sites_fractional": [["Ga", 0.0001, 0.4949, 0.6003], ["Ga", 0.1662, 0.832, 0.5972], ["Ga", 0.0004, 0.9964, 0.5988], ["Ga", 0.1662, 0.3318, 0.5987], ["Ga", 0.335, 0.6651, 0.5983], ["Ga", 0.337, 0.168, 0.5987], ["Ga", 0.5018, 0.5006, 0.6007], ["Ga", 0.6716, 0.834, 0.602], ["Ga", 0.5032, 0.9997, 0.5972], ["Ga", 0.6686, 0.3319, 0.5999], ["Ga", 0.8361, 0.6669, 0.5996], ["Ga", 0.8364, 0.165, 0.5999], ["N", 0.1661, 0.663, 0.5857], ["N", 0.3351, 0.0, 0.585], ["N", 0.167, 0.1649, 0.5857], ["N", 0.3351, 0.4983, 0.586], ["N", 0.5048, 0.8314, 0.5858], ["N", 0.5046, 0.3363, 0.586], ["N", 0.6684, 0.6668, 0.5869], ["N", 0.8347, 0.9984, 0.5861], ["N", 0.6707, 0.1672, 0.5859], ["N", 0.8348, 0.4992, 0.5864], ["N", 0.0003, 0.8316, 0.5849], ["N", 0.0001, 0.3306, 0.5853], ["Ga", 0.1661, 0.6655, 0.544], ["Ga", 0.3335, 0.0004, 0.5436], ["Ga", 0.1664, 0.1664, 0.5441], ["Ga", 0.3339, 0.4996, 0.5442], ["Ga", 0.5014, 0.8328, 0.5442], ["Ga", 0.5011, 0.3344, 0.5443], ["Ga", 0.6668, 0.667, 0.5448], ["Ga", 0.833, 0.9996, 0.5444], ["Ga", 0.6679, 0.1674, 0.5441], ["Ga", 0.8336, 0.5, 0.5446], ["Ga", 0.9996, 0.833, 0.5436], ["Ga", 0.9998, 0.333, 0.544], ["N", 0.0, 0.5, 0.5304], ["N", 0.1667, 0.8333, 0.5304], ["N", 0.0, 0.0, 0.5304], ["N", 0.1667, 0.3333, 0.5304], ["N", 0.3333, 0.6667, 0.5304], ["N", 0.3333, 0.1667, 0.5304], ["N", 0.5, 0.5, 0.5304], ["N", 0.6667, 0.8333, 0.5304], ["N", 0.5, 0.0, 0.5304], ["N", 0.6667, 0.3333, 0.5304], ["N", 0.8333, 0.6667, 0.5304], ["N", 0.8333, 0.1667, 0.5304], ["Ga", 0.0, 0.5, 0.4886], ["Ga", 0.1667, 0.8333, 0.4886], ["Ga", 0.0, 0.0, 0.4886], ["Ga", 0.1667, 0.3333, 0.4886], ["Ga", 0.3333, 0.6667, 0.4886], ["Ga", 0.3333, 0.1667, 0.4886], ["Ga", 0.5, 0.5, 0.4886], ["Ga", 0.6667, 0.8333, 0.4886], ["Ga", 0.5, 0.0, 0.4886], ["Ga", 0.6667, 0.3333, 0.4886], ["Ga", 0.8333, 0.6667, 0.4886], ["Ga", 0.8333, 0.1667, 0.4886], ["N", 0.1667, 0.6667, 0.4749], ["N", 0.3333, 1.0, 0.4749], ["N", 0.1667, 0.1667, 0.4749], ["N", 0.3333, 0.5, 0.4749], ["N", 0.5, 0.8333, 0.4749], ["N", 0.5, 0.3333, 0.4749], ["N", 0.6667, 0.6667, 0.4749], ["N", 0.8333, 1.0, 0.4749], ["N", 0.6667, 0.1667, 0.4749], ["N", 0.8333, 0.5, 0.4749], ["N", 0.0, 0.8333, 0.4749], ["N", 1.0, 0.3333, 0.4749], ["Ga", 0.1667, 0.6667, 0.4331], ["Ga", 0.3333, 1.0, 0.4331], ["Ga", 0.1667, 0.1667, 0.4331], ["Ga", 0.3333, 0.5, 0.4331], ["Ga", 0.5, 0.8333, 0.4331], ["Ga", 0.5, 0.3333, 0.4331], ["Ga", 0.6667, 0.6667, 0.4331], ["Ga", 0.8333, 1.0, 0.4331], ["Ga", 0.6667, 0.1667, 0.4331], ["Ga", 0.8333, 0.5, 0.4331], ["Ga", 0.0, 0.8333, 0.4331], ["Ga", 1.0, 0.3333, 0.4331], ["N", 0.0, 0.5, 0.4194], ["N", 0.1667, 0.8333, 0.4194], ["N", 0.0, 0.0, 0.4194], ["N", 0.1667, 0.3333, 0.4194], ["N", 0.3333, 0.6667, 0.4194], ["N", 0.3333, 0.1667, 0.4194], ["N", 0.5, 0.5, 0.4194], ["N", 0.6667, 0.8333, 0.4194], ["N", 0.5, 0.0, 0.4194], ["N", 0.6667, 0.3333, 0.4194], ["N", 0.8333, 0.6667, 0.4194], ["N", 0.8333, 0.1667, 0.4194], ["Ga", 0.0, 0.5, 0.3776], ["Ga", 0.1667, 0.8333, 0.3776], ["Ga", 0.0, 0.0, 0.3776], ["Ga", 0.1667, 0.3333, 0.3776], ["Ga", 0.3333, 0.6667, 0.3776], ["Ga", 0.3333, 0.1667, 0.3776], ["Ga", 0.5, 0.5, 0.3776], ["Ga", 0.6667, 0.8333, 0.3776], ["Ga", 0.5, 0.0, 0.3776], ["Ga", 0.6667, 0.3333, 0.3776], ["Ga", 0.8333, 0.6667, 0.3776], ["Ga", 0.8333, 0.1667, 0.3776], ["N", 0.1667, 0.6667, 0.3639], ["N", 0.3333, 1.0, 0.3639], ["N", 0.1667, 0.1667, 0.3639], ["N", 0.3333, 0.5, 0.3639], ["N", 0.5, 0.8333, 0.3639], ["N", 0.5, 0.3333, 0.3639], ["N", 0.6667, 0.6667, 0.3639], ["N", 0.8333, 1.0, 0.3639], ["N", 0.6667, 0.1667, 0.3639], ["N", 0.8333, 0.5, 0.3639], ["N", 0.0, 0.8333, 0.3639], ["N", 1.0, 0.3333, 0.3639], ["H", 0.3333, 1.0, 0.3421], ["H", 0.1667, 0.1667, 0.3421], ["H", 0.3333, 0.5, 0.3421], ["H", 0.5, 0.8333, 0.3421], ["H", 0.6667, 0.6667, 0.3421], ["H", 0.6667, 0.1667, 0.3421], ["H", 0.8333, 0.5, 0.3421], ["H", 0.0, 0.8333, 0.3421], ["H", 1.0, 0.3333, 0.3421], ["Ga", 0.0017, 0.5002, 0.0017], ["Ga", 0.1608, 0.8325, 0.9998], ["Ga", 0.0, 0.0026, 0.0005], ["Ga", 0.1645, 0.3351, 0.0005], ["Ga", 0.3289, 0.6682, 0.0028], ["Ga", 0.3283, 0.1685, 0.9978], ["Ga", 0.4934, 0.5021, 0.9979], ["Ga", 0.665, 0.8357, 0.0003], ["Ga", 0.4972, 0.0004, 0.9998], ["Ga", 0.664, 0.3357, 0.0005], ["Ga", 0.835, 0.665, 0.9998], ["Ga", 0.8353, 0.171, 0.0009], ["N", 0.1631, 0.6694, 0.0152], ["N", 0.3311, 0.0025, 0.0124], ["N", 0.1662, 0.1696, 0.0138], ["N", 0.3315, 0.5014, 0.0142], ["N", 0.4984, 0.8354, 0.0144], ["N", 0.4955, 0.3358, 0.0124], ["N", 0.6653, 0.666, 0.0117], ["N", 0.8324, 0.0016, 0.0138], ["N", 0.6641, 0.1675, 0.0131], ["N", 0.8323, 0.4996, 0.0143], ["N", 0.9963, 0.8334, 0.0141], ["N", 0.9996, 0.3332, 0.0151], ["Ga", 0.1658, 0.6673, 0.0561], ["Ga", 0.333, 0.0006, 0.0547], ["Ga", 0.167, 0.1672, 0.0552], ["Ga", 0.3333, 0.4996, 0.0556], ["Ga", 0.5001, 0.8341, 0.0557], ["Ga", 0.4987, 0.3336, 0.0546], ["Ga", 0.6664, 0.6661, 0.0546], ["Ga", 0.8336, 0.0003, 0.0554], ["Ga", 0.6662, 0.1667, 0.0552], ["Ga", 0.8333, 0.5002, 0.0556], ["Ga", 0.9995, 0.8331, 0.0554], ["Ga", 0.0002, 0.3332, 0.0561], ["N", 0.0, 0.5, 0.0692], ["N", 0.1667, 0.8333, 0.0692], ["N", 0.0, 0.0, 0.0692], ["N", 0.1667, 0.3333, 0.0692], ["N", 0.3333, 0.6667, 0.0692], ["N", 0.3333, 0.1667, 0.0692], ["N", 0.5, 0.5, 0.0692], ["N", 0.6667, 0.8333, 0.0692], ["N", 0.5, 0.0, 0.0692], ["N", 0.6667, 0.3333, 0.0692], ["N", 0.8333, 0.6667, 0.0692], ["N", 0.8333, 0.1667, 0.0692], ["Ga", 0.0, 0.5, 0.111], ["Ga", 0.1667, 0.8333, 0.111], ["Ga", 0.0, 0.0, 0.111], ["Ga", 0.1667, 0.3333, 0.111], ["Ga", 0.3333, 0.6667, 0.111], ["Ga", 0.3333, 0.1667, 0.111], ["Ga", 0.5, 0.5, 0.111], ["Ga", 0.6667, 0.8333, 0.111], ["Ga", 0.5, 0.0, 0.111], ["Ga", 0.6667, 0.3333, 0.111], ["Ga", 0.8333, 0.6667, 0.111], ["Ga", 0.8333, 0.1667, 0.111], ["N", 0.1667, 0.6667, 0.1247], ["N", 0.3333, 1.0, 0.1247], ["N", 0.1667, 0.1667, 0.1247], ["N", 0.3333, 0.5, 0.1247], ["N", 0.5, 0.8333, 0.1247], ["N", 0.5, 0.3333, 0.1247], ["N", 0.6667, 0.6667, 0.1247], ["N", 0.8333, 1.0, 0.1247], ["N", 0.6667, 0.1667, 0.1247], ["N", 0.8333, 0.5, 0.1247], ["N", 0.0, 0.8333, 0.1247], ["N", 1.0, 0.3333, 0.1247], ["Ga", 0.1667, 0.6667, 0.1665], ["Ga", 0.3333, 1.0, 0.1665], ["Ga", 0.1667, 0.1667, 0.1665], ["Ga", 0.3333, 0.5, 0.1665], ["Ga", 0.5, 0.8333, 0.1665], ["Ga", 0.5, 0.3333, 0.1665], ["Ga", 0.6667, 0.6667, 0.1665], ["Ga", 0.8333, 1.0, 0.1665], ["Ga", 0.6667, 0.1667, 0.1665], ["Ga", 0.8333, 0.5, 0.1665], ["Ga", 0.0, 0.8333, 0.1665], ["Ga", 1.0, 0.3333, 0.1665], ["N", 0.0, 0.5, 0.1802], ["N", 0.1667, 0.8333, 0.1802], ["N", 0.0, 0.0, 0.1802], ["N", 0.1667, 0.3333, 0.1802], ["N", 0.3333, 0.6667, 0.1802], ["N", 0.3333, 0.1667, 0.1802], ["N", 0.5, 0.5, 0.1802], ["N", 0.6667, 0.8333, 0.1802], ["N", 0.5, 0.0, 0.1802], ["N", 0.6667, 0.3333, 0.1802], ["N", 0.8333, 0.6667, 0.1802], ["N", 0.8333, 0.1667, 0.1802], ["Ga", 0.0, 0.5, 0.222], ["Ga", 0.1667, 0.8333, 0.222], ["Ga", 0.0, 0.0, 0.222], ["Ga", 0.1667, 0.3333, 0.222], ["Ga", 0.3333, 0.6667, 0.222], ["Ga", 0.3333, 0.1667, 0.222], ["Ga", 0.5, 0.5, 0.222], ["Ga", 0.6667, 0.8333, 0.222], ["Ga", 0.5, 0.0, 0.222], ["Ga", 0.6667, 0.3333, 0.222], ["Ga", 0.8333, 0.6667, 0.222], ["Ga", 0.8333, 0.1667, 0.222], ["N", 0.1667, 0.6667, 0.2357], ["N", 0.3333, 1.0, 0.2357], ["N", 0.1667, 0.1667, 0.2357], ["N", 0.3333, 0.5, 0.2357], ["N", 0.5, 0.8333, 0.2357], ["N", 0.5, 0.3333, 0.2357], ["N", 0.6667, 0.6667, 0.2357], ["N", 0.8333, 1.0, 0.2357], ["N", 0.6667, 0.1667, 0.2357], ["N", 0.8333, 0.5, 0.2357], ["N", 0.0, 0.8333, 0.2357], ["N", 1.0, 0.3333, 0.2357], ["H", 0.3333, 1.0, 0.2575], ["H", 0.1667, 0.1667, 0.2575], ["H", 0.3333, 0.5, 0.2575], ["H", 0.5, 0.8333, 0.2575], ["H", 0.6667, 0.6667, 0.2575], ["H", 0.6667, 0.1667, 0.2575], ["H", 0.8333, 0.5, 0.2575], ["H", 0.0, 0.8333, 0.2575], ["H", 1.0, 0.3333, 0.2575], ["In", 0.317, 0.8262, 0.94], ["O", 0.4849, 0.1433, 0.686], ["O", 0.0653, 0.7849, 0.8352], ["O", 0.6592, 0.8518, 0.9612], ["Ga", 0.2283, 0.3693, 0.8858], ["Ga", 0.3042, 0.5222, 0.9425], ["Ga", 0.7524, 0.8005, 0.7778], ["O", 0.9153, 0.4593, 0.7455], ["O", 0.3113, 0.2807, 0.9061], ["Ga", 0.0006, 0.323, 0.6616], ["O", 0.4973, 0.6696, 0.6946], ["O", 0.1645, 0.9788, 0.6848], ["O", 0.6593, 0.679, 0.866], ["O", 0.8428, 0.3118, 0.6871], ["O", 0.5157, 0.851, 0.7372], ["In", 0.5036, 0.3211, 0.9324], ["O", 0.5945, 0.6491, 0.7607], ["Ga", 0.4828, 0.4516, 0.7739], ["Ga", 0.3323, 0.8376, 0.649], ["Ga", 0.843, 0.4852, 0.9454], ["O", 0.7665, 0.4741, 0.8601], ["O", 0.9204, 0.8159, 0.7638], ["O", 0.1465, 0.4734, 0.6861], ["O", 0.3482, 0.5371, 0.8662], ["O", 0.6523, 0.963, 0.8494], ["O", 0.568, 0.7388, 0.8207], ["O", 0.074, 0.0676, 0.8123], ["O", 0.0728, 0.5238, 0.8463], ["O", 0.8527, 0.6752, 0.6393], ["Ga", 0.9872, 0.8353, 0.9417], ["O", 0.9415, 0.6655, 0.8971], ["O", 0.5012, 0.5142, 0.6409], ["O", 0.7023, 0.8421, 0.6415], ["O", 0.8293, 0.8308, 0.92], ["In", 0.4095, 0.2032, 0.8706], ["O", 0.0019, 0.9801, 0.6386], ["O", 0.3565, 0.8429, 0.6882], ["O", 0.1982, 0.9338, 0.7852], ["O", 0.3955, 0.0471, 0.7421], ["O", 0.6686, 0.363, 0.9615], ["Ga", 0.8439, 0.9958, 0.665], ["O", 0.8349, 0.1708, 0.9612], ["O", 0.1457, 0.2659, 0.8539], ["O", 0.5282, 0.1862, 0.9034], ["O", 0.1562, 0.0932, 0.7367], ["In", 0.6541, 0.1438, 0.6639], ["O", 0.9768, 0.4573, 0.6388], ["O", 0.3656, 0.4459, 0.7427], ["O", 0.437, 0.6893, 0.9158], ["O", 0.166, 0.4548, 0.9121], ["In", 0.3292, 0.5122, 0.6639], ["O", 0.1514, 0.8264, 0.9606], ["O", 0.3528, 0.2555, 0.7824], ["O", 0.8696, 0.2697, 0.8616], ["Ga", 0.1646, 0.1338, 0.934], ["O", 0.8673, 0.3717, 0.918], ["O", 0.5419, 0.1607, 0.8443], ["O", 0.4812, 0.3864, 0.8454], ["O", 0.8376, 0.1545, 0.6398], ["O", 0.4872, 0.9364, 0.7896], ["Ga", 0.759, 0.3642, 0.7691], ["O", 0.9979, 0.674, 0.6843], ["In", 0.1192, 0.8456, 0.8794], ["In", 0.8406, 0.4945, 0.6646], ["O", 0.3029, 0.6611, 0.9641], ["In", 0.9368, 0.4753, 0.8802], ["Ga", 0.3267, 0.998, 0.7051], ["Ga", 0.7549, 0.6019, 0.8829], ["O", 0.4672, 0.5161, 0.9577], ["Ga", 0.0183, 0.8262, 0.6606], ["O", 0.693, 0.9995, 0.6866], ["O", 0.2132, 0.0448, 0.8615], ["O", 0.1596, 0.3351, 0.6383], ["Ga", 0.9534, 0.3471, 0.8276], ["In", 0.168, 0.1522, 0.6606], ["O", 0.1683, 0.8194, 0.7277], ["In", 0.148, 0.6465, 0.7054], ["In", 0.2995, 0.8361, 0.7639], ["O", 0.0013, 0.1631, 0.6817], ["O", 0.6701, 0.4959, 0.685], ["O", 0.1609, 0.3496, 0.961], ["In", 0.1905, 0.2841, 0.722], ["O", 0.2675, 0.6308, 0.74], ["O", 0.899, 0.9652, 0.867], ["O", 0.0218, 0.1697, 0.9173], ["Ga", 0.0244, 0.8803, 0.802], ["Ga", 0.5068, 0.8682, 0.8241], ["O", 0.863, 0.6595, 0.9598], ["O", 0.3258, 0.1887, 0.9583], ["In", 0.6206, 0.6897, 0.9305], ["Ga", 0.3447, 0.6898, 0.8814], ["Ga", 0.487, 0.5612, 0.8396], ["O", 0.7128, 0.023, 0.9083], ["O", 0.8156, 0.3545, 0.8057], ["Ga", 0.6751, 0.0173, 0.9464], ["O", 0.067, 0.3416, 0.8002], ["Ga", 0.872, 0.0023, 0.9045], ["Ga", 0.8713, 0.2898, 0.7253], ["O", 0.1704, 0.8313, 0.6369], ["O", 0.1172, 0.9609, 0.9152], ["In", 0.2198, 0.2881, 0.8098], ["O", 0.3422, 0.1906, 0.6371], ["O", 0.0251, 0.0009, 0.9622], ["O", 0.6485, 0.5217, 0.9156], ["O", 0.2538, 0.777, 0.8982], ["Ga", 0.2819, 0.0933, 0.7636], ["O", 0.3346, 0.677, 0.638], ["O", 0.6653, 0.3211, 0.64], ["O", 0.6355, 0.4188, 0.7818], ["Ga", 0.7377, 0.8447, 0.8435], ["Ga", 0.5302, 0.8535, 0.6983], ["In", 0.012, 0.8826, 0.7245], ["O", 0.8726, 0.8505, 0.6868], ["Ga", 0.6326, 0.0026, 0.7626], ["Ga", 0.4496, 0.6407, 0.7379], ["O", 0.7134, 0.1913, 0.7492], ["Ga", 0.1621, 0.6935, 0.8277], ["O", 0.7675, 0.9693, 0.7724], ["O", 0.4959, 0.9876, 0.6364], ["In", 0.6807, 0.6745, 0.6679], ["In", 0.1039, 0.4796, 0.7671], ["In", 0.6644, 0.1307, 0.8749], ["O", 0.3176, 0.3285, 0.6854], ["In", 0.6426, 0.36, 0.826], ["Ga", 0.9958, 0.322, 0.9385], ["O", 0.9881, 0.4737, 0.9632], ["O", 0.3911, 0.4881, 0.8041], ["O", 0.0327, 0.3039, 0.7387], ["O", 0.8328, 0.8083, 0.8141], ["O", 0.3416, 0.7769, 0.8454], ["O", 0.5025, 0.9915, 0.9591], ["Ga", 0.07, 0.0754, 0.8512], ["O", 0.1751, 0.6627, 0.7903], ["In", 0.4964, 0.3232, 0.6671]]}, "definitions": "The barrier for holes is the channel's valence edge less the insulator's, and that for electrons is the insulator's conduction edge less the channel's. By our own rule, the glass's valence edge passes over one filled level for every 20 anions, which in oxides usually puts it 0.2 to 0.7 eV under the highest, and with nitrogen can put it further. Its conduction edge passes over up to as many empty levels that are spread over fewer than ten atoms.", "run_times": ["r²SCAN and HSE06 on the channel's crystal (4 atoms): 11 s on 16 vCPUs (Intel Xeon).", "melt, quench and vibrations of the glass with PET-MAD, 6 runs (120 atoms): 1,058 to 2,500 s each on 4 vCPUs (AMD EPYC, Intel Xeon).", "r²SCAN relaxation of the glass in the DFT code, 6 runs (120 atoms): 243 to 666 s each on 16 vCPUs (Intel Xeon).", "levels of the glass in the DFT code, once with HSE06 and twice with dielectric-dependent PBE0, 6 runs (120 atoms): 557 to 1,065 s each on 16 vCPUs (Intel Xeon).", "melt and quench of the insulator on the channel with PET-MAD, 10 runs (302 atoms): 634 to 1,747 s each on 16 vCPUs (AMD EPYC, Intel Xeon).", "r²SCAN relaxation of the stack in the DFT code, 10 runs (392 atoms): 333 to 2,398 s each on 16 vCPUs (Intel Xeon)."]}